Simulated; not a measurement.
{"formula": "LaPt2Al2", "space_group": "P4/nmm", "property": "electric field gradients and quadrupole couplings", "method": {"name": "r²SCAN", "program": "our DFT code", "known_error": "In our tests on 74 crystals, 83 quadrupole couplings of various elements lay typically 10% from the measured ones, and within 25% four times in five, though small ones can be far off."}, "notes": ["The gradients are for atoms at rest. Vzz is the tensor's principal value of largest size. A coupling is the size of eQVzz/h, for the isotope's tabulated quadrupole moment Q (Stone, IAEA, INDC(NDS)-0833, 2021). A site's number counts its element's sites in the structure's order. The gradients are calculated with harder PAW data than usual, which can change the gradients at elements other than Pt by about a tenth.", "Spin–orbit coupling is left out, which can move the gradients at and beside Pt. In our tests it moved some heavy elements' by next to nothing, and Bi's in Bi₂Se₃ by over half."], "caution": "Some of these results are doubtful; see the notes after them.", "values": {"sites": {"La": {"Vzz_1e21_V_per_m2": 6.3, "asymmetry": 0.0, "isotope": "139La", "quadrupole_coupling_size_MHz": 31.4, "highest_NQR_line_MHz": 6.73}, "Al1": {"Vzz_1e21_V_per_m2": -0.22, "asymmetry": 0.0, "isotope": "27Al", "quadrupole_coupling_size_MHz": 0.79, "highest_NQR_line_MHz": 0.237}, "Al2": {"Vzz_1e21_V_per_m2": -1.0, "asymmetry": 0.0, "isotope": "27Al", "quadrupole_coupling_size_MHz": 3.55, "highest_NQR_line_MHz": 1.07}}}, "structure": {"origin_choice": 2, "cell": {"a": 4.361, "c": 10.256}, "sites": [["La", "2c", 0.25, 0.25, 0.2502], ["Pt", "2a", 0.75, 0.25, 0], ["Pt", "2c", 0.25, 0.25, 0.6314], ["Al", "2b", 0.75, 0.25, 0.5], ["Al", "2c", 0.25, 0.25, 0.8759]], "relaxed_in": "r²SCAN", "starting_structure": "a calculated one from the Alexandria database"}, "ground_state": {"method": "r²SCAN", "program": "our DFT code", "energy_above_hull_meV_per_atom": 13, "magnetic_order": "none"}, "notes_on_the_results": {"notes": ["At Pt1, a coarser mesh of k-points changes the gradient by 7%.", "At Pt2, a coarser mesh of k-points changes the gradient by 19%.", "By Löwdin's projections, Pt1's d orbitals hold 9.05 electrons, and dxy + dx²−y² − (dxz + dyz)/2 − dz² is −0.04, with z along the axis of Vzz; Pt2's d orbitals hold 9.03 electrons, and dxy + dx²−y² − (dxz + dyz)/2 − dz² is −0.01, with z along the axis of Vzz. These counts move charge from anions to cations, so they compare only between sites with like neighbours, and to about 0.03 electron. A positive imbalance makes Vzz more positive, but uneven p orbitals, which aren't counted, often outweigh it.", "The gradient at Pt1 and Pt2 is what is left of large parts that cancel. In our repeats of gradients over 0.3 × 10²¹ V/m² that passed our other checks, our DFT code's and VASP's sizes differed by over a quarter at 3 of 36 sites of Pd and 12 of 55 of Pt.", "At La, Al1 and Al2, a coarser mesh of k-points may change the gradient by up to a quarter, or by 0.04 × 10²¹ V/m² where it is small.", "The remaining notes are on the crystal's structure and ground state.", "The crystal lies 13 meV per atom above another structure of this formula, one from Alexandria in space group I4/mmm."]}, "run_times": {"this_property": ["Our DFT code, r²SCAN single point with electric field gradients (10 atoms, 2,028 k-points, 800 eV cutoff): 48 s on 16 vCPUs (AMD EPYC).", "Our DFT code, r²SCAN single point with electric field gradients (10 atoms, 968 k-points, 800 eV cutoff): 87 s on 4 vCPUs (AMD EPYC).", "Our DFT code, r²SCAN single point (10 atoms, 432 k-points): 19 s on 4 vCPUs (AMD EPYC).", "Together these used 20 vCPU-minutes."]}}